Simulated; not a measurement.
{"formula": "SmPt2Si2", "space_group": "P4/nmm", "property": "surface energy and work function", "of": {"face": "(1 0 0)", "termination": "SmPt2Si2, with SmPt2Si2 at 2.11 Å beneath it as cut"}, "method": {"name": "r²SCAN on a slab", "program": "our DFT code", "known_error": "In our r²SCAN tests, work functions were 0.2 eV too low on average and up to 0.7 (37 faces of 16 crystals), and five elements' mean surface energies within 21% of measurement; compounds' are untested."}, "notes": ["The surface stress is rough: in our test on one face of a metal, it went from 0.8 to 1.9 N/m with the mesh and the thickness.", "The cut breaks 14.5 Sm–Pt (3.22 to 3.27 Å), 14.5 Sm–Si (3.20 to 3.22 Å), 9.7 Pt–Si (2.43 to 2.48 Å) and 4.8 Pt–Pt (2.99 Å) bonds per nm², for the two new faces together.", "The slab is bare and stoichiometric. A learned potential (PET-OMat) chose its cut and starting positions, from which r²SCAN relaxed it. A reconstruction may have been missed, and no other thickness was tried.", "The values leave out spin–orbit coupling.", "The remaining notes are on the crystal's structure and ground state.", "Sm is calculated as trivalent, with its 4f electrons held in the core, so their moment and levels are left out. Its PAW file is pslibrary's, regenerated with an added f projector that was set by agreement with VASP.", "The ground state's values with spin–orbit coupling are our DFT code's without it, plus the changes that VASP finds in r²SCAN, since our DFT code can't add it with our PAW files that hold 4f electrons in the core."], "structure": {"origin_choice": 2, "cell": {"a": 4.224, "c": 9.8}, "sites": [["Sm", "2c", 0.25, 0.25, 0.255], ["Pt", "2a", 0.75, 0.25, 0], ["Pt", "2c", 0.25, 0.25, 0.6219], ["Si", "2b", 0.75, 0.25, 0.5], ["Si", "2c", 0.25, 0.25, 0.868]], "relaxed_in": "r²SCAN", "starting_structure": "a calculated one from the Materials Project", "slab": {"atoms": 30, "thickness_A": 12.7, "surface_cell": {"a": 4.22, "b": 9.8, "gamma": 90.0}}}, "values": {"surface_energy_J_per_m2": 1.38, "work_function_eV": 4.24, "tensile_surface_stress_averaged_over_directions_N_per_m": 2.6, "outer_atoms_move_out_from_slab_middle_A": {"Sm": -0.11, "Pt": {"least": -0.32, "greatest": 0.03}, "Si": {"least": -0.04, "greatest": 0.18}}}, "ground_state": {"method": "r²SCAN", "program": "our DFT code", "energy_above_hull_meV_per_atom": 0, "magnetic_order_without_4f_moments": "none"}, "run_times": {"this_property": ["The learned potential PET-OMat, first guess at the structure, which DFT may not use (10 atoms): 11 s on 4 vCPUs (Intel Xeon).", "The learned potential PET-OMat, screening and relaxations of candidate slabs, 4 runs (at most 112 atoms): from 26 s (1 face) to 4.1 min (13 faces) on 16 vCPUs, summing to 5.8 min.", "Our DFT code, r²SCAN relaxation in a fixed cell, 6 runs (cell with vacuum): from 18 s (20 atoms, 81 k-points, 4 steps) to 2.0 min (60 atoms, 20 k-points, 6 steps) on 16 vCPUs (AMD EPYC), summing to 5.3 min.", "Our DFT code, r²SCAN single point, 8 runs: from 9 s (10 atoms, 1,183 k-points) to 1.7 min (60 atoms, 42 k-points, cell with vacuum) on 16 vCPUs (AMD EPYC), summing to 5.2 min.", "Our DFT code, r²SCAN single point, 2 runs (10 atoms): 36 s (1,248 k-points) and 50 s (1,326 k-points) on 4 vCPUs.", "Our DFT code, r²SCAN single point (30 atoms, 78 k-points, cell with vacuum): 4 s on one H100 GPU.", "Together these used 4.5 vCPU-hours and 4 s of an H100.", "These runs were for 6 cuts of its faces together."]}}